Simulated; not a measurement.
{"material": "amorphous Sc₂O₃", "defect": "interstitial Na", "method": "These results are calculated by density functional theory, in the hybrid HSE06 unless a key names another functional. The film is modelled by 6 periodic cells, with no surface, which were chosen from 11 for a low energy and a wide gap. First the learned potential PET-MAD-S 1.6 quenched them from the melt at about 300 K/ps, with springs to keep hot anions from pairing. r²SCAN then aged each by keeping whichever of over 100 local disturbances lowered it, and r²SCAN+rVV10 relaxed it to zero stress. Plain r²SCAN then relaxed its atoms once more. Each site is a random hollow of a cell. The film only relaxes about the defect, and isn't melted or annealed with it, so an impurity that was there during growth may be bonded otherwise. The search can move the defect by a bond or more, and to another place at each charge. Our plane-wave PAW DFT code relaxed each charge at fixed volume and spin, first in r²SCAN (500 eV) from distorted starts and from the neighbouring charges' structures, and then in HSE06 (450 eV) from the best of those, at Γ. Spin–orbit coupling and zero-point motion are left out. Charged cells have Kumagai and Oba's correction, and vertical levels that of Gake et al., both in our own code, with the film's dielectric constants from perturbation theory in r²SCAN, at Γ in one to three of its cells.", "known_error": "In our tests, mostly on vacancies, H and main-group guests in oxides and nitrides, a site's thermodynamic level in HSE06 moved by 0.05 eV in VASP at the same structures (root mean square), by 0.2 in a cell four times as large, and by 0.2 with 60% more starts, which moved a mean of six sites by 0.1. Most hardly moved, and a few by 1 eV or more. Those starts moved HSE06's vertical levels by 0.4 eV, and formation energies in both HSE06 and r²SCAN by 0.2, apart from two sites in Si₃N₄. Where we compared them, HSE06's gaps of such cells lay from about 1.5 eV under measured ones (SiO₂ and AlN) to about 1 over (Nb₂O₅), so whether a level near an edge is in a real film's gap isn't settled.", "check_against_measurements": "In HSE06, eleven vertical levels in amorphous oxides were 0.9 eV from measured absorption, photoemission and detrapping energies (root mean square), which misses our bar of 0.6, though an absorption also has the attraction that these leave out. The error in a change was 1.2 eV, against 2.1 for predicting none. HSE06's thermodynamic levels in two silicate glasses failed against redox potentials in melts: under 80% of pairs were in order, and changes were worse than predicting none. A melt compensates each charge and these cells don't, and the errors follow the defect's charge, by about 1 eV for each unit.", "definitions": "A level is the Fermi level at which two relaxed charges are equal in energy, whatever barrier lies between them. A vertical level keeps the atoms of its first charge, and has no attraction between electron and hole. Each method's edges are its own highest filled and lowest empty levels of the same cell with nothing added. They can be tail states, and they and the film's own traps can lie on the miscoordinated atoms that a fast quench leaves. U is the level at which a charge gains an electron less that at which it loses one. It is given only at sites where every carrier is on or beside the defect, and the spin on the Na changes in both steps with no bond between anions made or broken, so its mean needn't be the difference of the mean levels. A carrier counts as spread if under about half of it lies in a sphere of 15 atoms' volume. So small a cell can't hold a shallow, hydrogen-like state. A state with no unpaired electron is spin-restricted. Each method has its own state of each charge, which is the lowest that it found, except that one with a spread carrier has to be 0.7 eV lower to count, and one with a carrier trapped elsewhere 0.5 eV. Charges that weren't tried can be lower, as the film itself can trap further carriers. A bond is any contact within 0.45 Å of the covalent radii's sum that no third atom bridges at over 80°. Formation energies have the Fermi level at the method's own valence edge, and exchange atoms with bcc Na. They leave out what the glass itself gained, where undoing the defect shows a gain. If the Na held all the change, its formal valence would be the charge. An atom's spin or share is that in its Voronoi cell.", "charges_tried": ["+1", "0"], "site": "4 of 6", "place_angstrom": [2.94, 10.35, 3.39], "the_host_cells_atoms_by_number_of_bonds_in_r2scan": {"O": {"3": 13, "4": 43, "5": 7}, "Sc": {"5": 8, "6": 32, "7": 2}}, "structure_before_relaxing_made_from_the_r2scan_host": {"lattice_angstrom": [[11.027, -0.122, -0.189], [-0.12, 10.62, 0.17], [-0.19, 0.171, 10.776]], "positions_angstrom": {"O1": [2.89, 3.08, 10.77], "O2": [1.71, 7.63, 6.31], "O3": [9.1, 9.19, 2.52], "O4": [2.95, 7.36, 9.34], "O5": [10.65, 0.15, 7.75], "O6": [8.34, 1.77, 1.38], "O7": [5.42, 10.42, 2.35], "O8": [5.38, 1.63, 0.07], "O9": [8.6, 3.64, 9.01], "O10": [4.48, 5.34, 0.27], "O11": [9.45, 4.36, 0.92], "O12": [4.14, 10.11, 10.25], "O13": [6.62, 3.95, 1.01], "O14": [6.63, 7.41, 5.62], "O15": [5.94, 8.07, 9.3], "O16": [0.76, 5.6, 4.47], "O17": [7.19, 2.51, 3.78], "O18": [2.58, 1.16, 2.16], "O19": [5.64, 10.41, 7.6], "O20": [5.43, 2.51, 8.28], "O21": [4.78, 2.36, 5.37], "O22": [0.58, 3.05, 1.67], "O23": [3.97, 7.84, 4.57], "O24": [7.42, 6.65, 0.58], "O25": [2.36, 10.09, 7.26], "O26": [10.72, 2.45, 6.21], "O27": [9.4, 1.03, 9.89], "O28": [2.3, 2.55, 6.88], "O29": [0.96, 5.65, 10.34], "O30": [1.84, 0.39, 9.85], "O31": [2.12, 5.39, 2.17], "O32": [0.4, 8.61, 9.09], "O33": [4.26, 7.55, 1.46], "O34": [9.73, 8.74, -0.01], "O35": [9.16, 7.34, 4.22], "O36": [3.1, 5.13, 5.84], "O37": [6.96, 10.06, 10.73], "O38": [10.52, 9.24, 5.62], "O39": [3.54, 4.68, 8.58], "O40": [1.35, 8.22, 3.77], "O41": [11.09, 0.06, 1.25], "O42": [9.83, 6.76, 6.66], "O43": [10.41, 6.72, 1.72], "O44": [6.25, 4.98, 9.05], "O45": [6.51, 7.95, 2.59], "O46": [0.88, 5.03, 7.56], "O47": [1.72, 0.42, 4.64], "O48": [4.54, 7.12, 7.3], "O49": [4.6, 2.7, 2.71], "O50": [0.0, 3.03, 9.31], "O51": [5.93, 4.58, 6.08], "O52": [9.88, 0.93, 3.95], "O53": [4.34, 10.42, 4.97], "O54": [9.8, 3.81, 3.63], "O55": [8.12, 8.81, 7.96], "O56": [1.45, 8.19, 0.75], "O57": [7.37, 5.39, 3.35], "O58": [1.94, 3.0, 3.96], "O59": [8.65, 4.44, 6.41], "O60": [4.61, 5.44, 3.57], "O61": [9.11, 6.43, 9.35], "O62": [7.87, 1.87, 6.7], "O63": [7.07, 10.08, 5.03], "Sc64": [2.46, 9.35, 9.08], "Sc65": [-0.14, 10.44, 10.15], "Sc66": [5.54, 8.98, 0.95], "Sc67": [8.99, 9.73, 4.45], "Sc68": [4.95, 6.31, 5.55], "Sc69": [5.68, 6.03, 1.89], "Sc70": [2.48, 6.34, 7.51], "Sc71": [3.37, 0.88, 0.34], "Sc72": [5.64, 3.76, 4.16], "Sc73": [2.7, 3.39, 2.0], "Sc74": [1.22, 3.93, 5.71], "Sc75": [6.25, 1.68, 1.88], "Sc76": [0.05, 4.94, 2.54], "Sc77": [2.6, 6.38, 3.9], "Sc78": [10.13, 2.63, 0.06], "Sc79": [8.93, -0.09, 0.85], "Sc80": [6.15, 0.87, 5.85], "Sc81": [5.58, 9.08, 4.0], "Sc82": [7.86, 8.22, 9.87], "Sc83": [9.63, 1.86, 7.99], "Sc84": [1.66, 4.04, 9.36], "Sc85": [8.2, 3.71, 2.39], "Sc86": [0.03, 7.37, 5.23], "Sc87": [7.08, 3.67, 7.59], "Sc88": [2.77, 6.6, 0.54], "Sc89": [10.04, 8.7, 7.46], "Sc90": [0.25, 8.77, 2.19], "Sc91": [6.23, 8.53, 7.34], "Sc92": [-0.27, 7.25, 10.59], "Sc93": [9.09, 2.5, 4.99], "Sc94": [2.58, 9.24, 5.36], "Sc95": [3.46, 1.41, 4.06], "Sc96": [4.05, 3.46, 6.97], "Sc97": [4.89, 3.71, 10.18], "Sc98": [5.78, 0.57, 9.27], "Sc99": [9.92, 5.15, 7.85], "Sc100": [8.43, 7.24, 2.36], "Sc101": [8.11, 6.07, 5.29], "Sc102": [7.8, 5.11, 10.37], "Sc103": [4.82, 6.47, 9.22], "Sc104": [1.11, 0.87, 6.58], "Sc105": [0.62, 1.41, 3.02], "Na106": [2.94, 10.35, 3.39]}}, "gap_in_hse06_ev": 5.51, "gap_in_r2scan_ev": 4.25, "levels": [{"charges": "+1/0", "above_valence_edge_in_hse06_ev": 4.88, "below_conduction_edge_in_hse06_ev": 0.63, "above_valence_edge_in_r2scan_ev": 4.02, "notes_on_hse06": ["Here a carrier lies mainly on the film's atoms beyond the defect's first neighbours at charge 0, in a trap that the film has anyway or that the defect made."]}], "states_in_hse06": [{"charge": "+1", "unpaired_electrons": 0, "lowest_of_the_charges_tried_at_fermi_levels": "below 4.88 eV", "formation_energy_in_r2scan_ev": -3.61, "correction_included_in_hse06_ev": 0.19, "bonds_of_the_added_Na": "O at 2.28, O at 2.33, O at 2.42, O at 2.47, O at 2.68, O at 2.70 Å", "unpaired_electrons_tried_in_either_method": [0], "starts": {"HSE06": 1, "r²SCAN": 7}, "largest_force_ev_per_angstrom": 0.025, "relaxed_positions_of_atoms_that_moved_over_0.15_angstrom": {"Sc90": [0.08, 8.71, 2.18], "Na106": [2.95, 9.21, 2.39]}}, {"charge": "0", "unpaired_electrons": 1, "carriers": "some trapped elsewhere in the film", "lowest_of_the_charges_tried_at_fermi_levels": "above 4.88 eV", "formation_energy_in_r2scan_ev": 0.41, "bonds_of_the_added_Na": "O at 2.27, O at 2.29, O at 2.42, O at 2.44, O at 2.64, O at 2.66 Å", "atoms_with_most_spin": [{"atom": "Sc90", "spin": 0.36, "from_the_added_atom_angstrom": 2.9, "bonds": "O at 2.06, O at 2.12, O at 2.19, O at 2.19, O at 2.37, O at 2.41 Å"}, {"atom": "Sc105", "spin": 0.29, "from_the_added_atom_angstrom": 3.7, "bonds": "O at 2.07, O at 2.15, O at 2.19, O at 2.20, O at 2.23, O at 2.38 Å"}], "other_minima": [{"uncorrected_energy_over_this_in_hse06_ev": 0.15, "unpaired_electrons": 1}, {"uncorrected_energy_over_this_in_hse06_ev": 0.28, "unpaired_electrons": 1}], "unpaired_electrons_tried_in_either_method": [1], "starts": {"HSE06": 3, "r²SCAN": 15}, "largest_force_ev_per_angstrom": 0.028, "relaxed_positions_of_atoms_that_moved_over_0.15_angstrom": {"O6": [8.22, 1.7, 1.44], "O9": [8.67, 3.76, 8.82], "O11": [9.48, 4.18, 0.88], "O18": [2.63, 0.94, 2.19], "O22": [0.66, 3.03, 1.82], "O27": [9.2, 1.05, 9.79], "O41": [10.91, 0.34, 1.04], "O47": [1.82, 0.36, 4.78], "O50": [0.08, 2.85, 9.49], "O58": [2.04, 2.92, 4.05], "O59": [8.59, 4.52, 6.3], "Sc67": [9.1, 9.82, 4.36], "Sc78": [10.28, 2.39, 0.25], "Sc90": [0.09, 8.85, 2.14], "Sc94": [2.66, 9.24, 5.54], "Sc105": [0.66, 1.23, 3.08], "Na106": [2.98, 9.19, 2.46]}}]}